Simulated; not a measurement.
{"formula": "RhSbAs", "space_group": "P2_1/c", "property": "point defect", "of": {"defect": "Rh vacancy"}, "method": {"name": "r²SCAN supercell at one k-point, searched from several starting structures in PBEsol, corrected for its size, and set against HSE06's band edges", "program": "VASP 6.6.1, with our DFT code for the band edges and the permittivity, and pydefect 0.10.1 for the correction"}, "notes": ["Charges from +3 to −3 were calculated, in a supercell of 72 atoms whose images lie 11.7 Å apart. There, at one mean-value k-point, away from Γ, VASP relaxed 15 defect structures with PBEsol, and then, with r²SCAN, the best at each charge that the defect held. A relaxation stops, often at its first step in the second functional, once it is predicted to gain under 4 meV more in the first or 8 meV in the second, and that gain is counted. One that runs out of steps may have up to 50 meV left. The size correction (after Kumagai and Oba) uses a static permittivity of 29 to 31 by axis, from our DFT code's perturbation theory with r²SCAN. That functional gives this crystal a direct gap of only 0.50 eV, so the permittivity is a rough one, from a coarse k-mesh that avoids the points of high symmetry."], "caution": "Some of these results are doubtful; see the notes after them.", "values": {"host_band_gap_eV": 0.59, "stable_charges": [0, -1], "further_charges_may_be_stable": true, "transition_levels": [{"charges": "0/-1", "above_valence_band_eV": 0.43, "below_conduction_band_eV": 0.16}], "formation_energy_with_fermi_level_at_valence_band_top_eV": {"+1": 2.81, "0": 2.79, "-1": 3.22, "-3": 4.51}, "formation_energy_with_fermi_level_in_mid_gap_eV": 2.79, "growth_for_these_energies": {"favours_the_defect": "most", "chemical_potentials_from_elements_at_0_K_eV": {"Rh": -1.3}, "in_equilibrium_with": ["solid RhAs₃ from the Materials Project", "solid RhSb₃ from the Materials Project"]}, "opposite_growth": {"chemical_potentials_from_elements_at_0_K_eV": {"Rh": -0.47}, "in_equilibrium_with": ["solid Rh₂As from the Materials Project", "solid RhSb from the Materials Project"], "adds_to_formation_energy_eV": 0.83}, "unpaired_electrons": {"0": 1, "-1": null}, "capture_of_a_carrier": {"charge_before": -1, "captures": "hole", "zero_phonon_line_eV": 0.43, "relaxation_energy_eV": 0.03, "mean_phonon_energy_meV": null, "huang_rhys_factor": null, "classical_barrier_to_nonradiative_capture_eV": null, "emission_peak_if_radiative_eV": 0.4, "emission_width_at_300_K_eV": 0.09}}, "structure": {"cell": {"a": 6.384, "b": 6.352, "c": 6.433, "beta": 114.83}, "sites": [["Rh", "4e", 0.2152, 0.008, 0.2062], ["Sb", "4e", 0.3445, 0.6285, 0.134], ["As", "4e", 0.1524, 0.1368, 0.8252]], "relaxed_in": "r²SCAN", "starting_structure": "a calculated one from the Materials Project"}, "ground_state": {"method": "r²SCAN", "program": "our DFT code", "energy_above_hull_meV_per_atom": 0, "magnetic_order": "none"}, "notes_on_the_results": {"notes": ["Aligned by the mean electrostatic potential, HSE06's valence-band top lies 0.17 eV below r²SCAN's, and its conduction-band bottom level with r²SCAN's, whose gap is 0.42 eV with the supercell's settings. These values leave out spin–orbit coupling, which narrows the ground state's gap by 0.03 eV. Unless it is said below, a deep level stays put while those edges move, so its depth changes by that edge's shift.", "No positive state was found to be stable in the gap (though the crossing (+1/0) lies only 0.02 eV inside the valence band).", "At a charge of 0, with one unpaired electron, its 3 nearest As (at first 2.46 Å away) move about 0.05 Å inwards, its 3 nearest Sb (at first 2.66 Å away) move about 0.05 Å inwards, and its nearest Rh (at first 2.91 Å away) moves by under 0.05 Å on average. At a charge of −1, with two unpaired electrons and 43% of the atoms' spin on two As, three Sb and two Rh, its 3 nearest As (at first 2.46 Å away) move about 0.1 Å inwards, its 3 nearest Sb (at first 2.66 Å away) move about 0.05 Å inwards, and its nearest Rh (at first 2.91 Å away) moves by under 0.05 Å on average.", "At a charge of −1 the defect can capture a hole from the valence-band top, which frees 0.43 eV. The atoms then move, by 1.7 amu^½ Å in mass-weighted distance, and give 0.03 eV to phonons, so the emission peaks at 0.40 eV. They relax too little within the cell for the phonons' energy to be told from noise, but by a classical estimate the band is 0.09 eV wide at half its height at 300 K. As it came, that energy is 35 meV, for a Huang–Rhys factor of 0.9, which is only for information. The two states' parabolas cross 1.3 eV up, which is the classical barrier to capture without light. Any error in HSE06's gap passes into these energies. With so little relaxation the barrier can't be told from noise either. In our tests in GaN, this method's emission peaks were 0.15 to 0.9 eV too low.", "The spin isn't settled, since with no unpaired electrons the charge of −1 lies only about 0.08 eV higher than with two.", "These further numbers aren't settled. A state at a charge of −2 isn't counted, since a carrier is too loosely held for this method to be trusted on its energy. If it is counted, then by r²SCAN's own states, at +1, 0, −1, −2 and −3, (−1/−2) lies 0.05 eV below the conduction-band bottom. A carrier in a wide orbital is counted from its band edge there, and moves with it from r²SCAN to HSE06. The energy of so spread an electron depends on the cell. At its one k-point, the perfect crystal's lowest empty level lies 0.20 eV above the conduction-band bottom.", "Two or more of the vacancy's holes can bond the anions around it in many ways, and the search began from few of those. In our tests on cations' vacancies a wider one lowered some states by over 1 eV, and changed the stable charges of 25 of 38, mostly by adding a positive one low in the gap. So at the charges that hold that many holes the energy may be too high, and a stable charge or a level may be missing or wrong. The charge +1 would be stable if its energy weren't taken to move with the valence-band top from r²SCAN to HSE06. In our runs HSE06 gave about two thirds of such defects a positive charge, so any level near that band may be wrong, and +1 may be stable.", "At a charge of +1 and −3, where it isn't stable, the last carriers may be the band's own, which only so small a cell holds near the defect. Each charge's spin was chosen at a k-point that splits degenerate levels, and in PBEsol unless another came close there, so a higher one may be the true one.", "The remaining notes are on the crystal's structure and ground state.", "In r²SCAN, a gap as narrow as this crystal's is often half the real one, or less."], "on_the_method": {"known_error": "This sort of defect wasn't checked systematically, but donors' levels deeper than 0.1 eV were 0.4 eV from measured ones on average, and anion vacancies' 0.6 eV; formation energies were 0.5 eV off for Schottky and Frenkel pairs, nearly all in halides, and a like calculation of neutral oxygen vacancies was 0.8 eV off."}}, "run_times": {"this_property": ["Our DFT code, r²SCAN single point (12 atoms, 40 k-points): 6 s on 4 vCPUs (AMD EPYC 9R45).", "Our DFT code, HSE06 single point with band energies (12 atoms, 72 k-points, bands at 8 k-points): 3.7 min on 16 vCPUs (AMD EPYC).", "Our DFT code, r²SCAN single point with band energies (12 atoms, 90 k-points, bands at 4 k-points): 15 s on 4 vCPUs (AMD EPYC).", "Our DFT code, r²SCAN DFPT permittivity and Born charges with their ground state (12 atoms, 36 k-points): 2.7 min on 16 vCPUs (AMD EPYC).", "Our DFT code, r²SCAN DFPT Γ-point phonons with their ground state (12 atoms, 36 k-points): 12 min on 16 vCPUs (AMD EPYC).", "pydefect, finite-size charge corrections, 19 runs: 2 s each on 4 vCPUs, summing to 38 s.", "Its runs, timed or not, include those on the perfect crystal, and any on an element, but not those behind its hull of competing phases."]}}